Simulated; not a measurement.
{"formula": "C12H4Cl4S4", "space_group": "P2_1/c", "property": "orbital make-up of the electronic states", "method": {"name": "r²SCAN+rVV10, with Löwdin's projections of the states", "program": "our DFT code", "known_error": "In our tests on 61 crystals, our DFT code and VASP agreed within 0.05 eV on a centre and 1 point on a share nine times in ten, but another choice of orbitals often changes a share by 10 to 60% of itself, and typically moves a centre by 0.1 eV, or by 0.3 for an early metal's d and 0.7 for a metal's p."}, "notes": ["Our DFT code projects the states on free atoms' orbitals, made orthogonal by Löwdin's method, and our own script averages over energy, so counts and shares are approximate.", "A shell's centre is the mean energy of the middle 80% of its filled states, over all its element's atoms, and its marks are the means around their 10% and 90% points. Its count includes its share of the bonds, so a formally empty shell has one too.", "Energies are from the valence-band top, and states are counted down to −12 eV, or −17 for C 2p, S 3p and Cl 3p. A shell may have gaps between its marks, so its centre is a mean and needn't be a level. Weight in a distant band can pull a mark far out, and the centre too.", "The shares of the highest filled and the lowest empty state are means over any states that are degenerate with them. Those within 0.3 eV can differ, since a flatter band nearby can outweigh that state.", "The rest of the states lies in shells that aren't named, such as most elements' outer s, or in no orbital, as between the atoms.", "The remaining notes are on the crystal's structure and ground state.", "In a crystal of molecules, the gap in r²SCAN+rVV10 was typically 35 to 45% narrower than by G₀W₀ in our tests."], "structure": {"cell": {"a": 4.12, "b": 13.883, "c": 12.149, "beta": 94.09}, "sites": [["C", "4e", 0.0389, 0.1357, 0.0868], ["C", "4e", 0.1474, 0.0643, 0.1642], ["C", "4e", 0.1453, 0.2309, 0.1039], ["C", "4e", 0.3498, 0.2437, 0.6952], ["C", "4e", 0.3524, 0.0919, 0.2558], ["C", "4e", 0.4508, 0.187, 0.2715], ["H", "4e", 0.3912, 0.7065, 0.157], ["H", "4e", 0.431, 0.17, 0.706], ["S", "4e", 0.0197, 0.5573, 0.6527], ["S", "4e", 0.258, 0.6109, 0.5216], ["Cl", "4e", 0.024, 0.1773, 0.5142], ["Cl", "4e", 0.4976, 0.0102, 0.3549]], "relaxed_in": "r²SCAN+rVV10", "starting_structure": "a measured one from the Crystallography Open Database"}, "values": {"filled_shells": {"C 2p": {"electrons_per_atom": 3.0, "centre_eV": null, "lower_mark_eV": null, "upper_mark_eV": -1.4}, "H 1s": {"electrons_per_atom": 0.7, "centre_eV": -6.16, "lower_mark_eV": -10.0, "upper_mark_eV": -4.1}, "S 3p": {"electrons_per_atom": 4.1, "centre_eV": -3.1, "lower_mark_eV": null, "upper_mark_eV": -0.2}, "Cl 3p": {"electrons_per_atom": 5.1, "centre_eV": -3.51, "lower_mark_eV": -7.0, "upper_mark_eV": -1.6}}, "shares_within_0.3_eV_of_the_valence_band_top_percent": {"S 3p": 74, "C 2p": 13, "Cl 3p": 9, "the rest": 5}, "shares_within_0.3_eV_of_the_conduction_band_bottom_percent": {"C 2p": 53, "S 3p": 35, "Cl 3p": 1, "the rest": 10}, "shares_of_the_highest_filled_state_percent": {"S 3p": 70, "C 2p": 16, "Cl 3p": 10, "the rest": 4}, "shares_of_the_lowest_empty_state_percent": {"C 2p": 54, "S 3p": 33, "Cl 3p": 2, "the rest": 11}}, "ground_state": {"method": "r²SCAN+rVV10", "program": "our DFT code", "energy_above_hull_meV_per_atom": 248, "magnetic_order": "none"}, "notes_on_the_results": {"notes": ["Part of C 2p lies far down, among the s bands, which pull its lower mark down to −13.2 eV, and can pull its centre too, which comes out at −6.16 eV, so neither is given as a value.", "Part of S 3p lies far down, among the s bands, which pull its lower mark down to −8.6 eV, so that isn't given as a value."]}, "run_times": {"this_property": ["Our DFT code, r²SCAN+rVV10 single point with density of states (48 atoms, 54 k-points, 280-point k-mesh for the density of states): 1.8 min on 16 vCPUs (AMD EPYC)."]}}